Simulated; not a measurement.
{"material": "amorphous In₆₇Ga₁₄Zn₁₁Al₈ oxide", "nominal_atomic_percent": {"Al": 3.27, "Ga": 5.73, "In": 27.4, "O": 59.1, "Zn": 4.5}, "how_its_cells_were_made": "The learned potential PET-MAD-S 1.6 cooled 6 melts of about 99 atoms (starting temperature 3000 to 3300 K) at 66 to 210 K/ps, with its pressure corrected to DFT's, to 45% of their starting temperature, and then to 300 K in a few ps. VASP, in r²SCAN+rVV10 without spin, then relaxed each glass's atoms and volume at 0 K. Springs kept the hot anions from pairing. So fast a quench leaves more disorder than a real glass has, and the composition may really crystallise or unmix.", "cells": 6, "density": {"method": "The volume that VASP's r²SCAN+rVV10 gave after the learned potential's quench.", "known_error": "It was 4% from the measured density (root mean square) in 45 oxide glasses and dense films.", "g_per_cm3": 6.34}, "thermal_conductivity": {"method": "Calculated by the harmonic theory of Allen and Feldman, in r²SCAN+rVV10 without spin, by our plane-wave PAW DFT code. That relaxed each cell's atoms again at its volume, to 0.003 eV/Å, and found its force constants by perturbation theory, at 500 eV and Γ. They were interpolated to 4×4×4 wavevectors, with the long-ranged forces of the Born charges. A mode's diffusivity sums its couplings to the others by the heat flux, and we gave that sum's delta function a Gaussian's standard deviation of 1 to 1.1 meV, which is four spacings of the lower half of the modes. The modes have Bose–Einstein statistics, and the structure is frozen at every temperature. Anharmonicity, the long free paths of sound waves, any electrons' heat and a film's interfaces are left out.", "known_error": "It usually reads low, and it failed its check on films. For about 55 bulk oxide glasses at room temperature, it gave a median 0.8 of the measured value, and 0.65 to 1.1 for eight in ten. About a quarter of those were measured as diffusivities, which we multiplied by our own heat capacities. For 19 oxide and nitride films the median was 0.8 too, but that range was 0.5 to 1.6, and it predicted the changes between one laboratory's films no better than assuming none. In–Zn and In–Ga–Zn oxides read 0.45 to 0.75, and no oxide of Hf or Zr could be checked. Other temperatures are nearly unchecked, and the cold values can be much lower still, as Si₃N₄'s was at 100 K.", "numerical_tests": "In tests on three to fourteen oxide cells each, other k-points, a higher cutoff or HSE06 moved the value at 300 K by under 2%. Twice the atoms moved Al₂O₃'s by 2%, and SiO₂'s by −1 ± 8%. VASP's force constants, with our own sum, agreed within 3% in two cells.", "cautions": ["Some of these results are doubtful; see the notes after them."], "at_300_k_w_per_m_k": 0.78, "its_standard_error_over_the_cells": 0.007, "by_cell_at_300_k_w_per_m_k": {"1": 0.768, "2": 0.765, "3": 0.787, "4": 0.808, "5": 0.788, "6": 0.763}, "thermal_diffusivity_at_300_k_mm2_per_s": 0.309, "by_temperature_w_per_m_k": {"100 K": 0.44, "150 K": 0.577, "200 K": 0.671, "250 K": 0.735, "300 K": 0.78, "400 K": 0.833, "500 K": 0.862, "600 K": 0.879}, "notes_on_the_results": {"cautions": ["In cell 5, the Bragg reflections are near or over our limit for a glass, so there may be some crystalline order."]}}, "minimum_thermal_conductivity": {"method": "Cahill and Pohl's formula, for comparison, with the speeds of sound from Voigt's averages of VASP's r²SCAN+rVV10 elastic constants. For those a learned potential proposed how the ions follow a strain.", "known_error": "For about 75 oxides and nitrides, the value at 300 K was a median 1.0 times the measured one, and 0.7 to 1.6 for eight in ten. Such cells' Young's moduli average about a fifth under the measured ones, so the speeds are probably a tenth low.", "longitudinal_and_transverse_speeds_km_per_s": [5.08, 2.59], "at_300_k_w_per_m_k": 0.93, "at_high_temperature_w_per_m_k": 1.0}, "thermodynamics": {"method": "Our harmonic sums over the same r²SCAN+rVV10 modes of our DFT code, at constant volume.", "known_error": "They weren't checked against measurements. They leave out anharmonicity, expansion, the glass transition and the configurational entropy.", "heat_capacity_j_per_g_k": {"100 K": 0.178, "150 K": 0.258, "200 K": 0.32, "250 K": 0.365, "300 K": 0.398, "400 K": 0.439, "500 K": 0.462, "600 K": 0.476}, "vibrational_entropy_at_300_k_j_per_k_and_mole_of_atoms": 21.6, "zero_point_energy_mev_per_atom": 63.4}, "vibrations": {"method": "Our sums over the same harmonic r²SCAN+rVV10 modes and Allen–Feldman diffusivities of our DFT code, with the cells pooled. A participation ratio is 1 where all atoms share a mode's energy equally.", "known_error": "They weren't checked against measurements. In four cells of various glasses, VASP's wavenumbers agreed within about 5 cm⁻¹ (root mean square). So small a cell describes the lowest band poorly, and overstates a localised mode's participation ratio.", "columns": ["per cent of the modes", "their mean diffusivity in mm²/s", "per cent of the conductivity at 300 K", "their mean participation ratio at Γ", "per cent of the infrared intensity at Γ, by the Born charges of every cell"], "by_wavenumber_per_cm": {"0 to 50": [1.9, 0.801, 6.3, 0.17, 0.3], "50 to 100": [9.3, 0.47, 17.9, 0.27, 1.3], "100 to 150": [12.1, 0.404, 19.7, 0.32, 2.5], "150 to 200": [9.7, 0.366, 13.9, 0.37, 4.6], "200 to 250": [8.3, 0.258, 8.1, 0.36, 5.1], "250 to 300": [7.2, 0.207, 5.4, 0.33, 8.4], "300 to 350": [6.7, 0.218, 5.0, 0.3, 10.5], "350 to 400": [6.4, 0.241, 4.9, 0.27, 12.0], "400 to 450": [6.1, 0.258, 4.7, 0.27, 13.1], "450 to 500": [6.5, 0.26, 4.6, 0.27, 13.4], "500 to 550": [6.5, 0.238, 3.9, 0.26, 8.9], "550 to 600": [5.9, 0.202, 2.7, 0.23, 5.1], "600 to 650": [5.0, 0.147, 1.5, 0.16, 4.7], "650 to 700": [4.3, 0.127, 1.0, 0.12, 4.2], "700 to 750": [2.1, 0.069, 0.2, 0.06, 2.0], "750 to 800": [1.1, 0.047, 0.1, 0.05, 1.7], "800 to 850": [0.7, 0.041, 0.0, 0.03, 1.5], "850 to 900": [0.2, 0.023, 0.0, 0.03, 0.4], "900 to 950": [0.1, 0.012, 0.0, 0.02, 0.2]}}, "dielectric_response": {"method": "Perturbation theory in r²SCAN+rVV10 by our DFT code, on a shifted 2×2×2 mesh, with the ions' part from the harmonic modes at Γ. One soft mode can dominate that part in a cell, so these are medians over every cell.", "known_error": "These weren't themselves checked against measurements. In 356 oxide cells both constants were a median 2% above those of a method in VASP, whose static constant erred by about 25% against measured oxides. That one was 1.6 to 1.8 times too high for five of nine films with much La or Zr, and only 0.4 to 0.6 of the four highest measured constants, those of Nb₂O₅, SrTa₂O₆, LaLuO₃ and a bismuth borate.", "electronic_dielectric_constant": 4.23, "static_dielectric_constant": 15.3, "mean_born_charges_e": {"Al": 2.79, "Ga": 2.94, "In": 3.23, "O": -2.11, "Zn": 2.18}}, "notes_on_the_results": {"remarks": ["1 of the 6 melts showed Bragg peaks at first, and ended amorphous only when cooled again, faster."]}, "run_times": ["r²SCAN+rVV10 relaxation, perturbation theory with a field and Allen–Feldman sums in our DFT code, 6 runs (98 to 100 atoms): 552 to 924 s each on 16 vCPUs (AMD EPYC, Intel Xeon)."]}